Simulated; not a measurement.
{"formula": "HgInPSe", "space_group": "R3m", "property": "relaxed structure and formation energy", "method": {"name": "r²SCAN+rVV10", "program": "our DFT code", "known_error": "On compounds with a large volume per atom in our tests, it missed measured formation enthalpies by 0.06 eV per atom and volumes by 1.7% on average. Its competing phases and elements may have used one too. Put on one zero, their energies agreed within 0.13 meV per atom in nine of ten, but about one magnetic run in fifty ended in another state."}, "notes": ["A learned potential took the relaxation's first steps, and DFT finished it. No distortion of lower symmetry was looked for, except any that an order of spins or orbitals brings, so the crystal may be unstable against one.", "The values with spin–orbit coupling rest on a further run, with no atom moved. All the others leave it out. In our tests on six compounds, our DFT code and VASP differed by 0.01 eV per atom on average in the coupling's effect on the formation energy.", "The hull is built from a list of measured and predicted phases of these elements, in the same method. Most of those were relaxed by a learned potential and then loosely by DFT, which in a few left the potential's cell as it was.", "Our list of phases has no other structure of this formula, so none was compared.", "Its two gaps alone don't show whether spin–orbit coupling has inverted the bands."], "caution": "Some of these results are doubtful; see the notes after them.", "structure": {"cell": {"a": 4.213, "c": 21.064}, "sites": [["Hg", "3a", 0, 0, 0], ["In", "3a", 0, 0, 0.4868], ["P", "3a", 0, 0, 0.1171], ["Se", "3a", 0, 0, 0.6111]], "relaxed_in": "r²SCAN+rVV10", "before_relaxation": {"source": "a calculated one, made by putting other elements into a structure from the Materials Project or the Crystallography Open Database and relaxing it with the learned potential PET-OMat", "space_group": "R3m", "cell": {"a": 4.288, "c": 21.362}, "sites": [["Hg", "3a", 0, 0, 0], ["In", "3a", 0, 0, 0.487], ["P", "3a", 0, 0, 0.1175], ["Se", "3a", 0, 0, 0.6116]]}}, "values": {"formation_energy_eV_per_atom": -0.311, "energy_above_hull_meV_per_atom": 29, "cohesive_energy_eV_per_atom": 2.72, "band_gap_eV": 0.24, "gap_is_direct": true, "least_direct_gap_eV": 0.24, "density_g_per_cm3": 6.54, "volume_Å3_per_atom": 26.98, "magnetic_order": "none", "formation_energy_with_spin_orbit_eV_per_atom": -0.321, "band_gap_with_spin_orbit_eV": 0.15, "least_direct_gap_with_spin_orbit_eV": 0.15, "dimensions_of_bonding": 3, "is_polar": true, "nearest_neighbours_Å": {"Hg–P": 2.47, "In–P": 2.55, "In–Se": 2.62}, "neighbours": {"Hg": "1 P at 2.47 Å and 3 Se at 2.70 Å [HgPSe₃ tetrahedron, angles 103 to 116°]", "In": "3 P at 2.55 Å and 1 Se at 2.62 Å [InP₃Se tetrahedron]", "P": "1 Hg at 2.47 Å and 3 In at 2.55 Å", "Se": "1 In at 2.62 Å and 3 Hg at 2.70 Å"}, "lowest_mixture_of_other_formulas": [{"formula": "HgIn2Se4", "space_group": "I-4", "share_of_atoms": 0.438, "formation_energy_eV_per_atom": -0.576, "structure_is_from": "the Materials Project"}, {"formula": "InP", "space_group": "F-43m", "share_of_atoms": 0.25, "formation_energy_eV_per_atom": -0.353, "structure_is_from": "the Materials Project"}, {"formula": "Hg", "share_of_atoms": 0.188}, {"formula": "P", "share_of_atoms": 0.125}], "energy_above_that_mixture_meV_per_atom": 29}, "notes_on_the_results": {"notes": ["With a gap as narrow as this crystal's, r²SCAN+rVV10 can put the wrong valley lowest, as it does in Ge.", "Through its 1 P and 3 Se, Hg shares corners with 6 Hg (Hg–Se–Hg 103°) and 6 In. Through its 3 P and 1 Se, In shares corners with 6 Hg and 6 In (In–P–In 111°).", "The formation energy is relative to solid Hg, fcc In, black P (measured enthalpies usually start from red P or else from white P, which lies higher) and trigonal Se.", "No moments survive from a start with parallel spins.", "The band gap is direct, at Γ.", "In r²SCAN+rVV10, a gap as narrow as this crystal's is often half the real one, or less."]}, "run_times": {"relaxation_and_ground_state": ["The learned potential PET-MAD, first guess at the structure, which DFT may not use (4 atoms): 10 s on 4 vCPUs (AMD EPYC).", "Our DFT code, r²SCAN+rVV10 single point, 5 runs (4 atoms): from 3 s (108 k-points, light settings) to 11 s (392 k-points) on 4 vCPUs, summing to 34 s.", "Our DFT code, r²SCAN+rVV10 relaxation (4 atoms, 196 k-points, 6 steps): 18 s on 4 vCPUs (Intel Xeon Platinum 8488C).", "Our DFT code, r²SCAN+rVV10 single point with band energies, 3 runs (4 atoms, 242 k-points): from 4 s (bands at 3 k-points) to 17 s (bands at 150 k-points) on 4 vCPUs, summing to 26 s.", "Our DFT code, r²SCAN+rVV10+SOC single point with band energies, 2 runs (4 atoms, 108 k-points): 13 s (bands at 7 k-points) and 14 s (with a search for the band edges over many further k-points) on 4 vCPUs (Intel Xeon).", "Together these used 7.7 vCPU-minutes."]}}